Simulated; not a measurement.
{"formula": "CaNi2Ge2", "space_group": "I4/mmm", "property": "surface energy and work function", "of": {"face": "(0 0 1)", "terminations": ["Ca, with Ge at 1.32 Å beneath it as cut", "Ge, with 2 Ni at 1.18 Å beneath it as cut"]}, "method": {"name": "r²SCAN on a slab", "program": "dft", "known_error": "In our r²SCAN tests, work functions were 0.2 eV too low on average and up to 0.7 (37 faces of 16 crystals), and five elements' mean surface energies within 21% of measurement; compounds' are untested."}, "notes": ["The slab has no spin, so any moment that Ni would take up at the face is left out.", "The surface stress is rough: in our test on one face of a metal, it went from 0.8 to 1.9 N/m with the mesh and the thickness.", "The cut breaks 24.5 Ca–Ge (3.15 Å), 24.5 Ca–Ni (3.22 Å) and 6.1 Ge–Ge (2.63 Å) bonds per nm², for the two new faces together.", "The slab's two sides differ, so its energy and stress are their means, and any pair of numbers is in the order of the terminations.", "The slab is bare and stoichiometric. A learned potential (PET-OMat) chose its cut and starting positions, from which r²SCAN relaxed it, with its middle held. A reconstruction may have been missed, and no other thickness was tried."], "values": {"mean_surface_energy_J_per_m2": 1.19, "work_function_eV": [2.47, 4.56], "mean_tensile_surface_stress_averaged_over_directions_N_per_m": 0.2, "outer_atoms_move_out_from_slab_middle_A": [{"Ca": -0.27}, {"Ge": -0.12}]}, "structure": {"cell": {"a": 4.044, "c": 9.999}, "sites": [["Ca", "2a", 0, 0, 0], ["Ni", "4d", 0, 0.5, 0.25], ["Ge", "4e", 0, 0, 0.3683]], "relaxed_in": "r²SCAN", "starting_structure": "a calculated one from the Materials Project", "slab": {"atoms": 15, "thickness_A": 15.0, "surface_cell": {"a": 4.04, "b": 4.04, "gamma": 90.0}}}, "ground_state": {"method": "r²SCAN", "program": "dft", "energy_above_hull_meV_per_atom": 0, "magnetic_order": "none"}, "notes_on_the_results": {"notes": ["Another cut of this face gives 1.22 J/m²."]}, "run_times": {"this_property": ["The learned potential PET-OMat, first guess at the structure, which DFT may not use (5 atoms): 12 s on 4 vCPUs (Intel Xeon).", "The learned potential PET-OMat, screening and relaxations of candidate slabs, 3 runs (at most 112 atoms): from 55 s (1 face) to 2.8 min (12 faces) on 16 vCPUs (AMD EPYC), summing to 5.0 min.", "r²SCAN relaxation in a fixed cell, 2 runs (cell with vacuum): 30 s (15 atoms, 81 k-points, 4 steps) and 4.4 min (30 atoms, 45 k-points, 5 steps) on 4 vCPUs (Intel Xeon).", "r²SCAN relaxation in a fixed cell (30 atoms, 45 k-points, cell with vacuum, 4 steps): 4 s on one H100 GPU.", "r²SCAN relaxation in a fixed cell, 2 runs (cell with vacuum): 61 s (20 atoms, 81 k-points, 4 steps) and 88 s (40 atoms, 36 k-points, 5 steps) on 16 vCPUs.", "r²SCAN single point, 4 runs: from 45 s (10 atoms, 1,512 k-points) to 93 s (40 atoms, 84 k-points, cell with vacuum) on 16 vCPUs (AMD EPYC), summing to 4.4 min.", "r²SCAN single point, 6 runs: from 20 s (5 atoms, 2,548 k-points) to 93 s (30 atoms, 98 k-points, cell with vacuum) on 4 vCPUs, summing to 5.8 min.", "Together these used 3.9 vCPU-hours and 4 s of an H100.", "These runs were for 5 cuts of its faces together."]}}